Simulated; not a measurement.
{"formula": "Ru2Sb3Te", "space_group": "Pm", "property": "Mössbauer parameters", "of": {"nucleus": "121Sb"}, "method": {"name": "r²SCAN", "program": "dft", "known_error": "In our tests its isomer shifts missed 16 measured ones by 0.5 mm/s on average, and its quadrupole couplings missed 83 measured ones of various elements, three of them Sb's, by 10% in the median."}, "notes": ["The parameters are for atoms at rest. Velocities are for the γ ray of 37.13 keV. The coupling is eQVzz, for the ground level's tabulated quadrupole moment Q of −543 mb (Stone, IAEA, INDC(NDS)-0833, 2021). A site's number counts its element's sites in the structure's order.", "The hyperfine field rests on the calculated magnetic order, leaves out its orbital and dipolar parts, and isn't given as a value. At Sb in Pd₂MnSb it was 15% too large (Phys. Rev. C 13, OSTI 7362589).", "The isomer shift is against InSb, from the density at the nucleus by a straight line that is fitted to the measured shifts of 16 sites. In our tests that line put InSb itself at +0.47 mm/s, and not at zero. How well it ranks similar crystals hasn't been tested.", "Spin–orbit coupling is left out, which can move the gradients at and beside Sb and Te. In our tests it moved some heavy elements' by next to nothing, and Bi's in Bi₂Se₃ by over half.", "The gradients are those of the magnetic state, whose order, uneven filling of the orbitals or slight distortion can give a site a gradient or an asymmetry that the structure's symmetry forbids.", "The remaining notes are on the crystal's structure and ground state.", "The magnetic orders were compared without spin–orbit coupling, which is strong on Ru, and can change which is lowest.", "r²SCAN can give a metal moments that are too large, or that the real one lacks, and can choose the wrong order."], "caution": "The crystal's structure or ground state is in some doubt; see the notes after the results.", "values": {"sites": {"Sb1": {"isomer_shift_mm_per_s": 0.01, "quadrupole_coupling_mm_per_s": 9.92, "Vzz_1e21_V_per_m2": -22.6, "asymmetry": 0.52, "Vzz_axis": "at 12° to its shortest bond (to Ru)", "contact_hyperfine_field_T": null}, "Sb2": {"isomer_shift_mm_per_s": -0.04, "quadrupole_coupling_mm_per_s": 10.04, "Vzz_1e21_V_per_m2": -22.9, "asymmetry": 0.58, "Vzz_axis": "at 15° to its shortest bond (to Ru)", "contact_hyperfine_field_T": null}, "Sb3": {"isomer_shift_mm_per_s": -0.41, "quadrupole_coupling_mm_per_s": 14.48, "Vzz_1e21_V_per_m2": -33.0, "asymmetry": 0.49, "Vzz_axis": "at 15° to its shortest bond (to Ru)", "contact_hyperfine_field_T": null}}, "mean_isomer_shift_mm_per_s": -0.15}, "structure": {"cell": {"a": 5.854, "b": 3.392, "c": 6.666, "beta": 90.49}, "sites": [["Ru", "1a", 0, 0, 0], ["Ru", "1b", 0.4957, 0.5, 0.4971], ["Sb", "1a", 0.1851, 0, 0.6374], ["Sb", "1a", 0.8096, 0, 0.359], ["Sb", "1b", 0.6944, 0.5, 0.8491], ["Te", "1b", 0.3113, 0.5, 0.134]], "relaxed_in": "r²SCAN", "starting_structure": "a calculated one from the Open Quantum Materials Database"}, "ground_state": {"method": "r²SCAN", "program": "dft", "energy_above_hull_meV_per_atom": 58, "magnetic_order": "antiferromagnetic", "kind_of_order_is_decided_in_this_method": false}, "notes_on_the_results": {"notes": ["At Sb1 the calculation gives a contact hyperfine field of size 3.3 T.", "At Sb2 the calculation gives a contact hyperfine field of size 2.7 T.", "At Sb3 the calculation gives a contact hyperfine field of size 7.9 T.", "By Löwdin's projections, Sb1's valence shell holds 1.64 s and 3.26 p electrons, of which the p orbital along the axis of Vzz holds 1.22 electrons, and the two across it 1.02 each on average; Sb2's valence shell holds 1.65 s and 3.26 p electrons, of which the p orbital along the axis of Vzz holds 1.22 electrons, and the two across it 1.02 each on average; Sb3's valence shell holds 1.66 s and 3.17 p electrons, of which the p orbital along the axis of Vzz holds 1.22 electrons, and the two across it 0.98 each on average. These counts move charge from anions to cations, so they compare only between sites with like neighbours, and to about 0.03 electron. In our tests such counts followed large changes of a gradient, but not always those of about 10%. In a few test crystals an s electron was worth about −19 mm/s of shift, and a p electron +1.", "The remaining notes are on the crystal's structure and ground state.", "The magnetic order is undecided, since the lowest states are too close to rank with confidence."]}, "run_times": {"this_property": ["r²SCAN single point with electric field gradients, 2 runs (12 atoms, spin-polarised): 57 s (330 k-points) and 95 s (728 k-points) on 16 vCPUs (AMD EPYC).", "r²SCAN single point (12 atoms, 360 k-points, spin-polarised): 81 s on 16 vCPUs (AMD EPYC).", "Together these used 62 vCPU-minutes."]}}